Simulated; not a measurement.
{"material": "amorphous La₀.₆Be₀.₄O₁.₃ on GaN", "family": "amorphous insulators on GaN and silicon carbide", "design": {"channel": "GaN", "host": "La", "guest": "Be", "share": 0.4, "nitrogen": 0}, "what": "one cell of amorphous La₀.₆Be₀.₄O₁.₃", "formula": "Be19La28O61", "method": "Quenched from the melt with the learned potential PET-MAD, which also gave the vibrations, and relaxed with its cell in r²SCAN (our DFT code). The gap with vibrations is from one snapshot, so its difference from the gap at rest is noisy. A gap is at Γ. It passes over one filled level for every 20 anions, and up to as many empty ones that are spread over fewer than ten atoms. The optical permittivity is from r²SCAN in VASP.", "check_against_measurements": {"summary": "Barriers for holes were compared with 18 photoemission values from three groups, mostly of simple oxides on GaN. A change of insulator within one group's values was 0.63 eV off, against 1.03 eV for predicting no change, but among the metal oxides alone it was hardly better than predicting no change. Barriers for electrons failed the same check (1.6 eV off, no better than no change), and oxynitrides, the interface's own dipole and the other properties are unchecked.", "properties": {"barrier for holes": {"bar": "missed, with an error in a change of 0.63 eV, where 0.5 was allowed and predicting no change gives 1.03", "least_change_taken_as_resolved": "0.65 eV"}}, "failed": {"barrier for electrons": "an error in a change of 1.63 eV, against a bar of 0.50 and 1.60 for predicting no change"}}, "known_limit": "Against 12 measured cases on GaN and SiC, ten of this method's conduction edges were within about 0.8 eV, as often high as low. MgO's was about 3 eV too low, and that of an oxide of Al and Ti 1.5 eV too high. So a change in the barrier for electrons between insulators was no better than predicting none.", "caveats": ["By our own rule, a cell is partly crystallised if its cations' strongest Bragg peak is over half a perfect crystal's. Glassy ones have 0.15 to 0.4 of it, and some lie between.", "The hybrid's gaps of these glasses can miss those of real films by about 2 eV either way. Silica's is 9.9 eV against a measured 8.9 (Afanas'ev and Stesmans, 2000), and MgO's barriers on GaN are 2.3 eV for holes and 0.1 for electrons, against a measured 1.2 and 2.8 (Supardan and colleagues, 2019)."], "quench_ps": 14.7, "partly_crystallised": false, "density_g_cm3": 5.676, "optical_permittivity_zz": 4.016, "gap_ev": {"r2scan": 4.061, "hse06": 5.128, "dielectric_dependent_pbe0": 5.873, "dielectric_dependent_pbe0_with_vibrations": 5.744}, "cations": {"Be": {"anions_around": 3.632, "median_bond_angstrom": 1.627}, "La": {"anions_around": 7.429, "median_bond_angstrom": 2.529}}, "largest_force_left_ev_angstrom": 0.059, "structure_from_learned_potential": {"lattice_angstrom": [[11.383, 0.0, 0.0], [0.0, 11.383, 0.0], [0.0, 0.0, 11.383]], "sites_fractional": [["O", 0.7089, 0.3949, 0.1501], ["Be", 0.173, 0.005, 0.437], ["O", 0.2926, 0.9816, 0.3513], ["O", 0.9901, 0.4474, 0.4504], ["La", 0.4419, 0.3081, 0.1213], ["Be", 0.1231, 0.0241, 0.8544], ["O", 0.6839, 0.3509, 0.7737], ["La", 0.1366, 0.2247, 0.701], ["Be", 0.2628, 0.845, 0.5697], ["O", 0.1884, 0.1305, 0.5191], ["O", 0.2982, 0.2826, 0.819], ["La", 0.4703, 0.8175, 0.3838], ["La", 0.7457, 0.2823, 0.4815], ["La", 0.1142, 0.7691, 0.0134], ["O", 0.9568, 0.8292, 0.9026], ["O", 0.8764, 0.0247, 0.2117], ["Be", 0.6284, 0.0864, 0.3186], ["Be", 0.3384, 0.3501, 0.3513], ["O", 0.0512, 0.0273, 0.3666], ["O", 0.5696, 0.6745, 0.2527], ["O", 0.094, 0.9194, 0.1638], ["O", 0.0746, 0.4714, 0.9836], ["O", 0.0322, 0.0404, 0.7503], ["O", 0.8304, 0.8205, 0.2113], ["O", 0.1405, 0.8952, 0.5256], ["Be", 0.8103, 0.2942, 0.7296], ["La", 0.2266, 0.5414, 0.5244], ["O", 0.6092, 0.7947, 0.5292], ["O", 0.3869, 0.48, 0.6758], ["O", 0.776, 0.4628, 0.3525], ["O", 0.8412, 0.8977, 0.4325], ["O", 0.6847, 0.5856, 0.7429], ["O", 0.6099, 0.1188, 0.4499], ["La", 0.938, 0.0358, 0.5512], ["La", 0.5103, 0.2345, 0.8139], ["La", 0.3895, 0.1274, 0.4785], ["La", 0.2795, 0.4808, 0.8967], ["O", 0.0863, 0.4171, 0.658], ["O", 0.9139, 0.676, 0.6988], ["O", 0.2655, 0.6263, 0.0678], ["La", 0.4968, 0.6678, 0.6732], ["O", 0.6549, 0.6662, 0.0109], ["Be", 0.895, 0.5179, 0.3945], ["La", 0.0668, 0.2575, 0.3639], ["O", 0.249, 0.3124, 0.0434], ["O", 0.6457, 0.9553, 0.2845], ["O", 0.8172, 0.1948, 0.0692], ["O", 0.0758, 0.1522, 0.1795], ["La", 0.5501, 0.5087, 0.3639], ["Be", 0.9714, 0.5279, 0.0664], ["O", 0.3697, 0.7079, 0.8436], ["La", 0.6254, 0.9835, 0.6378], ["La", 0.0344, 0.7952, 0.3297], ["Be", 0.8232, 0.3797, 0.2368], ["O", 0.9662, 0.241, 0.5434], ["O", 0.6041, 0.256, 0.0004], ["La", 0.966, 0.511, 0.8004], ["La", 0.0196, 0.2776, 0.0259], ["O", 0.6204, 0.1753, 0.2137], ["Be", 0.2551, 0.7016, 0.7757], ["O", 0.1787, 0.657, 0.3597], ["O", 0.2444, 0.7316, 0.6449], ["La", 0.5944, 0.0284, 0.0623], ["La", 0.7821, 0.632, 0.182], ["O", 0.8207, 0.9078, 0.6863], ["O", 0.3862, 0.1289, 0.9818], ["O", 0.916, 0.2794, 0.8268], ["La", 0.763, 0.7629, 0.8647], ["Be", 0.8388, 0.9234, 0.1248], ["O", 0.8922, 0.6521, 0.3833], ["O", 0.7697, 0.9367, 0.0113], ["Be", 0.6943, 0.2603, 0.1084], ["O", 0.0123, 0.6465, 0.1448], ["O", 0.467, 0.4751, 0.9814], ["O", 0.1506, 0.137, 0.919], ["Be", 0.7798, 0.9135, 0.308], ["Be", 0.8433, 0.155, 0.1968], ["La", 0.0469, 0.8221, 0.7209], ["Be", 0.0195, 0.0298, 0.2275], ["Be", 0.4637, 0.4176, 0.5832], ["Be", 0.6941, 0.4592, 0.6806], ["O", 0.862, 0.5599, 0.9824], ["O", 0.3873, 0.893, 0.5595], ["O", 0.9455, 0.4273, 0.1728], ["La", 0.8324, 0.0768, 0.858], ["Be", 0.97, 0.386, 0.5713], ["O", 0.8386, 0.408, 0.6368], ["O", 0.2112, 0.3967, 0.3787], ["La", 0.26, 0.0566, 0.1627], ["O", 0.8506, 0.2475, 0.2973], ["O", 0.7764, 0.163, 0.6621], ["O", 0.1419, 0.6487, 0.8263], ["O", 0.3392, 0.2181, 0.288], ["Be", 0.2721, 0.212, 0.9404], ["La", 0.1759, 0.5194, 0.2097], ["O", 0.433, 0.8934, 0.0528], ["O", 0.4166, 0.3502, 0.474], ["O", 0.5739, 0.834, 0.7783], ["La", 0.675, 0.461, 0.9485], ["O", 0.392, 0.4501, 0.256], ["O", 0.1952, 0.9104, 0.8584], ["La", 0.4021, 0.9326, 0.8447], ["La", 0.7932, 0.7257, 0.5452], ["La", 0.4615, 0.6842, 0.0625], ["O", 0.4279, 0.6311, 0.4702], ["O", 0.627, 0.0601, 0.8519], ["O", 0.4508, 0.0948, 0.6838], ["O", 0.6021, 0.4405, 0.5711]]}, "structure_after_r2scan": {"lattice_angstrom": [[11.105, 0.134, 0.034], [0.134, 11.608, -0.081], [0.034, -0.081, 11.433]], "sites_fractional": [["O", 0.708, 0.3839, 0.1509], ["Be", 0.1784, 0.003, 0.4323], ["O", 0.2941, 0.9829, 0.3374], ["O", 0.9807, 0.4435, 0.4595], ["La", 0.4409, 0.3027, 0.124], ["Be", 0.1172, 0.0279, 0.8602], ["O", 0.6636, 0.3694, 0.7695], ["La", 0.1409, 0.2236, 0.7026], ["Be", 0.2814, 0.8644, 0.5708], ["O", 0.1896, 0.1281, 0.5199], ["O", 0.3024, 0.2815, 0.8258], ["La", 0.4763, 0.8211, 0.3702], ["La", 0.7413, 0.2873, 0.4815], ["La", 0.103, 0.7552, 0.0112], ["O", 0.9456, 0.7412, 0.8699], ["O", 0.8651, 0.0231, 0.2255], ["Be", 0.6329, 0.0881, 0.3169], ["Be", 0.3364, 0.3518, 0.3618], ["O", 0.0541, 0.0271, 0.366], ["O", 0.5699, 0.6712, 0.2457], ["O", 0.0765, 0.9173, 0.1578], ["O", 0.0779, 0.481, 0.9767], ["O", 0.0279, 0.0419, 0.7542], ["O", 0.8301, 0.8217, 0.2096], ["O", 0.1518, 0.8987, 0.5238], ["Be", 0.7954, 0.3036, 0.7348], ["La", 0.1825, 0.5521, 0.5405], ["O", 0.6166, 0.7885, 0.5184], ["O", 0.3685, 0.4882, 0.6671], ["O", 0.7691, 0.4613, 0.3505], ["O", 0.8445, 0.8974, 0.4325], ["O", 0.7235, 0.6024, 0.7307], ["O", 0.6232, 0.1215, 0.4488], ["La", 0.9404, 0.0347, 0.5488], ["La", 0.5149, 0.2236, 0.8136], ["La", 0.3939, 0.1278, 0.471], ["La", 0.2817, 0.4814, 0.8915], ["O", 0.0761, 0.4086, 0.6693], ["O", 0.9993, 0.6607, 0.6194], ["O", 0.2571, 0.6336, 0.0769], ["La", 0.497, 0.6672, 0.6557], ["O", 0.654, 0.6669, 0.003], ["Be", 0.8902, 0.5143, 0.3925], ["La", 0.0713, 0.2596, 0.3686], ["O", 0.2405, 0.3064, 0.0509], ["O", 0.6402, 0.9567, 0.2869], ["O", 0.826, 0.1892, 0.0739], ["O", 0.0433, 0.1505, 0.1806], ["La", 0.5444, 0.5144, 0.3653], ["Be", 0.9746, 0.5242, 0.0698], ["O", 0.3862, 0.6955, 0.8575], ["La", 0.6228, 0.9761, 0.6252], ["La", 0.0288, 0.793, 0.3287], ["Be", 0.8218, 0.3763, 0.2405], ["O", 0.9599, 0.238, 0.5459], ["O", 0.6146, 0.2443, 0.9953], ["La", 0.9579, 0.5388, 0.7992], ["La", 0.0149, 0.2898, 0.0213], ["O", 0.6101, 0.1721, 0.2126], ["Be", 0.2752, 0.7049, 0.7832], ["O", 0.165, 0.6512, 0.3626], ["O", 0.2801, 0.7741, 0.6703], ["La", 0.6018, 0.0234, 0.0691], ["La", 0.7806, 0.6334, 0.1812], ["O", 0.8301, 0.8928, 0.6836], ["O", 0.3833, 0.1263, 0.9901], ["O", 0.8942, 0.2898, 0.8385], ["La", 0.7399, 0.785, 0.8673], ["Be", 0.8544, 0.9239, 0.1288], ["O", 0.886, 0.6457, 0.3739], ["O", 0.8018, 0.9381, 0.0069], ["Be", 0.7001, 0.2526, 0.1087], ["O", 0.0065, 0.6426, 0.1448], ["O", 0.4633, 0.468, 0.9932], ["O", 0.1469, 0.1418, 0.9182], ["Be", 0.7822, 0.9188, 0.3069], ["Be", 0.877, 0.1571, 0.1978], ["La", 0.0589, 0.8222, 0.7171], ["Be", 0.0111, 0.0242, 0.2335], ["Be", 0.4572, 0.4253, 0.5821], ["Be", 0.6983, 0.4727, 0.6776], ["O", 0.8572, 0.5336, 0.9963], ["O", 0.4027, 0.9162, 0.5387], ["O", 0.9573, 0.4238, 0.1821], ["La", 0.8258, 0.0959, 0.8628], ["Be", 0.9624, 0.3813, 0.5799], ["O", 0.8303, 0.406, 0.6401], ["O", 0.21, 0.4032, 0.4008], ["La", 0.2461, 0.0603, 0.1589], ["O", 0.8519, 0.2494, 0.3014], ["O", 0.7579, 0.1717, 0.6769], ["O", 0.1611, 0.6426, 0.8116], ["O", 0.3179, 0.2224, 0.2938], ["Be", 0.2706, 0.2126, 0.9455], ["La", 0.177, 0.516, 0.2183], ["O", 0.4452, 0.8911, 0.0464], ["O", 0.4328, 0.3436, 0.4745], ["O", 0.5611, 0.8349, 0.7576], ["La", 0.6748, 0.4552, 0.9545], ["O", 0.3878, 0.4414, 0.2622], ["O", 0.1803, 0.9114, 0.8804], ["La", 0.4, 0.9303, 0.8483], ["La", 0.8063, 0.7191, 0.5484], ["La", 0.4572, 0.683, 0.0613], ["O", 0.4232, 0.6466, 0.4629], ["O", 0.6219, 0.0356, 0.8589], ["O", 0.4493, 0.0945, 0.6816], ["O", 0.5951, 0.4708, 0.5742]]}, "run_times": ["r²SCAN and HSE06 on the channel's crystal in our DFT code (4 atoms): 11 s on 16 vCPUs (Intel Xeon).", "melt, quench and vibrations of the glass with PET-MAD, 6 runs (108 atoms): 2,262 to 2,686 s each on 4 vCPUs (AMD EPYC).", "r²SCAN relaxation of the glass in our DFT code, 6 runs (108 atoms): 210 to 685 s each on 16 vCPUs (AMD EPYC, Intel Xeon).", "levels of the glass in our DFT code, once with HSE06 and twice with dielectric-dependent PBE0, 6 runs (108 atoms): 259 to 440 s each on 16 vCPUs (AMD EPYC, Intel Xeon).", "melt and quench of the insulator on the channel with PET-MAD, 10 runs (292 atoms): 584 to 3,236 s each on 16 vCPUs (AMD EPYC, Intel Xeon).", "r²SCAN relaxation of the stack in our DFT code, 10 runs (382 atoms): 507 to 2,260 s each on 16 vCPUs (Intel Xeon)."]}